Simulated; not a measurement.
{"formula": "Rb2PbO3", "space_group": "Pnma", "property": "point defect", "of": {"defect": "N on O's site", "site": ["O", "8d", 0.0068, 0.1201, 0.7289]}, "method": {"name": "r²SCAN supercell at one k-point, searched from several starting structures in PBEsol, corrected for its size, and set against HSE06's band edges", "program": "VASP 6.6.1, with our DFT code for the band edges and the permittivity, and pydefect 0.10.1 for the correction", "known_error": "Twenty-four acceptors' levels were 0.26 eV from measured ones on average, and mostly too deep; formation energies were 0.5 eV off for Schottky and Frenkel pairs, nearly all in halides, and a like calculation of neutral oxygen vacancies was 0.8 eV off."}, "notes": ["The remaining notes are on the crystal's structure and ground state.", "The gap in r²SCAN is typically 20 to 30% too narrow, by our tests."], "caution": "Some of these results are doubtful; see the notes after them.", "structure": {"cell": {"a": 6.061, "b": 10.911, "c": 7.392}, "sites": [["Rb", "8d", 0.2346, 0.087, 0.1076], ["Pb", "4c", 0.2657, 0.25, 0.6571], ["O", "4c", 0.3376, 0.25, 0.3885], ["O", "8d", 0.0068, 0.1201, 0.7289]], "relaxed_in": "r²SCAN", "starting_structure": "a measured one from the Crystallography Open Database"}, "values": {"stable_charges": null, "transition_levels": null, "formation_energy_with_fermi_level_at_valence_band_top_eV": null, "formation_energy_with_fermi_level_in_mid_gap_eV": null}, "ground_state": {"method": "r²SCAN", "program": "our DFT code", "energy_above_hull_meV_per_atom": 0, "magnetic_order": "none"}, "notes_on_the_results": {"notes": ["Charges from +3 to −1 were calculated, in a supercell of 48 atoms whose images lie 9.6 Å apart. There, at one mean-value k-point, away from Γ, VASP relaxed 23 defect structures with PBEsol, and then, with r²SCAN, the best at each charge that the defect held. A relaxation stops, often at its first step in the second functional, once it is predicted to gain under 4 meV more in the first or 8 meV in the second, and that gain is counted. One that runs out of steps may have up to 50 meV left. The size correction (after Kumagai and Oba) uses a static permittivity of 7.5 to 12.8 by axis. Of two sites it is on the one that is lowest at a charge of −1, by 0.69 eV in PBEsol. Its other charges were started only there, and on another site its levels may differ.", "The band edges are HSE06's, by our DFT code, 2.7 eV apart. Aligned by the mean electrostatic potential, HSE06's valence-band top lies 0.64 eV below r²SCAN's, and its conduction-band bottom 0.24 eV above r²SCAN's, whose gap is 1.85 eV with the supercell's settings. These values leave out spin–orbit coupling, which hardly changes the ground state's gap. Unless it is said below, a deep level stays put while those edges move, so its depth changes by that edge's shift.", "The defect's levels aren't settled, since at a charge of +1 the whole cell rearranged. Started from the same rearrangement, the perfect supercell gains nothing that matters in PBEsol, so the rearrangement is the defect's own, and reaches too far for this cell.", "The study goes on without counting those runs of the defect, so none of the numbers below is settled. As the Fermi level rises through the gap, the defect's charge goes from +3 to +2, then 0, then −1. (+3/+2) lies 0.48 eV above the valence-band top and 2.26 eV below the conduction-band bottom. (+2/0) lies 1.97 eV above the valence-band top and 0.77 eV below the conduction-band bottom. It takes more than one electron at once (negative U), and there the charge +1 lies 0.30 eV higher. (0/−1) lies 2.17 eV above the valence-band top and 0.57 eV below the conduction-band bottom. A missing state could only deepen the acceptor level.", "At a charge of −1, it has 2 Pb at 2.17 Å and 4 Rb at 2.87 to 3.14 Å, where O had 2 Pb at 2.19 Å and 4 Rb at 2.89 to 3.14 Å. At a charge of 0, with one unpaired electron and 80% of the atoms' spin on one N and one O, it has 1 O at 1.24 Å and 1 Pb at 2.37 Å, where O had 2 Pb at 2.19 Å and 4 Rb at 2.89 to 3.14 Å (of which 4 Rb are now 3.98 to 5.53 Å away and 1 Pb is now 2.50 Å away), and lies 2.9 Å off the site, and one O atom has moved 1.3 Å away from the defect's site. At a charge of +2, with one unpaired electron and 37% of the atoms' spin on one O, it has 2 O at 1.24 to 1.27 Å, where O had 2 Pb at 2.19 Å and 4 Rb at 2.89 to 3.14 Å (of which 4 Rb are now 3.48 to 4.54 Å away and 2 Pb are now 2.51 to 3.01 Å away), and lies 1.8 Å off the site, and one O atom has moved 2.0 Å towards the defect's site. At a charge of +3, it has 2 O at 1.24 to 1.27 Å, where O had 2 Pb at 2.19 Å and 4 Rb at 2.89 to 3.14 Å (of which 4 Rb are now 3.47 to 4.55 Å away and 2 Pb are now 2.61 to 2.91 Å away), and lies 1.7 Å off the site, and 2 O atoms have moved 1.7 to 1.9 Å towards the defect's site.", "Formation energy, not settled: 3.18 eV with the Fermi level in mid-gap (−0.03 eV at the valence-band top and 3.81 eV at the conduction-band bottom), under the conditions of growth that favour the defect most, with chemical potentials, counted from the elements at 0 K, of −1.03 eV for N and −1.15 eV for O, in equilibrium with N₂ gas at 1000 K and 1 bar, solid Rb₄PbO₄ from the Materials Project and solid Rb₂Pb₂O₃ from the Materials Project. Where the energy is below zero, the defect would form until it had moved the Fermi level.", "At a charge of −1 the defect can capture a hole from the valence-band top, which frees 2.17 eV. Its luminescence isn't settled, since its levels aren't, so these numbers are only for information. The atoms then rearrange, by 17.0 amu^½ Å in mass-weighted distance, and give 0.79 eV to phonons, so the emission peaks at 1.37 eV. Of that relaxation, 0.36 eV is the correction for the cell's size, mostly for the ions' polarisation beyond it. The motion and its forces are only those within the cell. An atom moves by 1.5 Å or more, so that distance is too long if a like site lies nearer. By the forces that set off that motion, the phonons' mean energy is 37 meV, and so the Huang–Rhys factor is 22. That makes the band 0.40 eV wide at half its height in the cold, and 0.51 eV at 300 K. The two states' parabolas cross 0.60 eV up, which is the classical barrier to capture without light. Any error in HSE06's gap passes into these energies.", "At a charge of +1 at least one starting structure didn't settle, or rearranged the whole cell, and is left out.", "These further numbers aren't settled. Another state at a charge of +1 isn't counted, since the whole cell rearranged. If it is counted, then by r²SCAN's own states, at +3, +2, +1, 0 and −1, (+2/+1) lies 0.66 eV above the valence-band top, and (+1/−1) lies 0.02 eV below the conduction-band bottom. The formation energy in mid-gap is then 2.47 eV, under the conditions of growth that favour the defect most.", "At a charge of 0 it has moved so far that it is really an interstitial beside a vacancy. Only the nearest neighbours are listed, so longer bonds may be left out."]}, "run_times": {"this_property": ["Our DFT code, r²SCAN single point (24 atoms, 24 k-points): 15 s on 4 vCPUs (Intel Xeon).", "Our DFT code, HSE06 single point with band energies (24 atoms, 24 k-points, bands at 1 k-point): 97 s on 16 vCPUs (AMD EPYC).", "Our DFT code, r²SCAN single point with band energies (24 atoms, 54 k-points, bands at 4 k-points): 31 s on 4 vCPUs (Intel Xeon).", "Our DFT code, r²SCAN DFPT Γ-point phonons, permittivity and Born charges with their ground state (24 atoms, 36 k-points, further k-points of its own for the field's response): 3.9 min on 16 vCPUs (Intel Xeon).", "pydefect, finite-size charge corrections, 26 runs: 2 to 5 s each on 4 vCPUs, summing to 83 s.", "Its runs, timed or not, include those on the perfect crystal, and any on an element, but not those behind its hull of competing phases."]}}